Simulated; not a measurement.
{"formula": "TiNb10", "space_group": "C2/m", "property": "optical response and colour of a metal", "method": {"name": "r²SCAN", "program": "dft", "known_error": "In our tests on 21 metals, its reflectance near 633 nm missed the measured one by 4 percentage points in the median, but by 19 to 28 in copper, TiN and AuAl₂, and in an earlier test by 38 in VN."}, "notes": ["The spectrum is that of independent particles, without local fields or spin–orbit coupling. The free electrons' damping isn't calculated, but taken as 0.1 eV. The transitions between bands are smeared by 0.1 eV, and their lifetimes, which would smooth peaks and dips, are left out.", "A reflectance is a flat surface's at normal incidence, and the colour is that of its mirror reflection in daylight. They and ε are means over polarisations. The film is free-standing and has that mean ε, and the sunlight is AM1.5G. The sphere is far smaller than the wavelength, and a value for a range is a mean over photon energy.", "The lowest plasmon is taken as the first energy at which ε₁ rises through zero with an ε₂ under 2, or under 5 if that zero is sharp. The strongest peak of energy loss can lie far higher. Over 8 eV ε₁ often grazes zero, so the plasmon can be many eV wide, and another zero could have counted. Its energy hasn't been tested against measurement."], "structure": {"cell": {"a": 13.696, "b": 4.682, "c": 7.126, "beta": 120.28}, "sites": [["Ti", "2a", 0, 0, 0], ["Nb", "4i", 0.093, 0, 0.4591], ["Nb", "4i", 0.1812, 0, 0.9088], ["Nb", "4i", 0.2703, 0, 0.3574], ["Nb", "4i", 0.3628, 0, 0.8165], ["Nb", "4i", 0.4565, 0, 0.2695]], "relaxed_in": "r²SCAN", "starting_structure": "a guess, made by putting other elements into another crystal's structure, and relaxing or resizing it with learned potentials"}, "values": {"unscreened_plasma_energy_of_free_electrons_eV": 5.59, "least_unscreened_plasma_energy_over_polarisations_eV": 5.5, "polarisation_of_plasmon_and_onset": "none, as they are those of the mean ε", "lowest_plasmon_eV": 10.57, "interband_onset_eV": null, "reflectance_percent": {"450 nm": 55, "550 nm": 52, "633 nm": 55, "650 nm": 56}, "permittivity_at_633_nm": {"ε1": -3.4, "ε2": 16}, "interband_ε2": {"0.5 eV": 105, "0.75 eV": 29, "1 eV": 18, "1.25 eV": 17, "1.5 eV": 15, "2 eV": 16, "3 eV": 18, "5 eV": 18}, "plasmonic_quality_−ε1/ε2_at_633_nm": 0.21, "colour_CIELAB": {"L*": 78, "a*": 2, "b*": -2, "C*": 3}, "sunlight_absorbed_by_an_opaque_piece_percent": 30, "daylight_through_a_10_nm_film_percent": 24, "width_of_hyperbolic_range_eV": 0.0, "absorption_of_a_small_sphere_in_water_um2_per_um3": {"400 to 700 nm": 14, "700 to 1350 nm": 4.0}, "mean_interband_ε2_from_800_to_2500_nm": 27}, "ground_state": {"method": "r²SCAN", "program": "dft", "energy_above_hull_meV_per_atom": 12, "magnetic_order": "none"}, "notes_on_the_results": {"notes": ["The free electrons' plasma energy is 5.59 eV (5.7 at 6° from c, 5.6 along b and 5.5 nearly perpendicular to the bc plane). The mean ε₁ first rises through zero at 2.21 eV, but with an ε₂ of 18 that is too damped to count as a plasmon. The lowest zero that is sharp, or has little loss, is the plasmon at 10.57 eV.", "Up to 8 eV, the mean ε₂ of the transitions between bands has local peaks of 21 at 2.6 eV and 25 at 4.6 eV. It is already over 1 at 0.3 eV, the lowest energy that is looked at, so no onset is given. A clear window, in which it stays under 1 just above the plasmon, is looked for only where the plasmon lies under 5 eV.", "Between 0.5 and 5 eV, a small sphere of it in water absorbs with its most prominent peak at 3.76 eV, where its cross-section for each volume is 25 μm² per μm³ and ε is 0.62 + 15i. The sphere's plasmon needs ε₁ near −3.5 and a small ε₂.", "From 2.14 eV to 2.25 eV, ε₁ is negative for one polarisation and positive for another, and that is the widest of several such stretches. But to count as hyperbolic it has to be larger in size than ε₂ in both, and no such range is 0.05 eV wide. Within that stretch it comes nearest at 2.19 eV, where ε is −0.45 + 17i at 3° from a and 0.42 + 19i nearly perpendicular to the ab plane."]}, "run_times": {"this_property": ["r²SCAN single point with independent-particle optics (11 atoms, 288 k-points, 114 empty bands): 19 min on 16 vCPUs (AMD EPYC)."]}}